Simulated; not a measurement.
{"material": "amorphous Sm₀.₉Zr₀.₁O₁.₅₅ on 4H-SiC", "family": "amorphous insulators on GaN and silicon carbide", "design": {"channel": "4H-SiC", "host": "Sm", "guest": "Zr", "share": 0.1, "nitrogen": 0}, "what": "one cell of amorphous Sm₀.₉Zr₀.₁O₁.₅₅", "formula": "Sm34Zr4O59", "method": "Quenched from the melt with the learned potential PET-MAD, which also gave the vibrations, and relaxed with its cell in r²SCAN (our DFT code). The gap with vibrations is from one snapshot, so its difference from the gap at rest is noisy. A gap is at Γ. It passes over one filled level for every 20 anions, and up to as many empty ones that are spread over fewer than ten atoms. The optical permittivity is from r²SCAN in VASP.", "check_against_measurements": {"summary": "Barriers for holes were compared with 18 photoemission values from three groups, mostly of simple oxides on GaN. A change of insulator within one group's values was 0.63 eV off, against 1.03 eV for predicting no change, but among the metal oxides alone it was hardly better than predicting no change. Barriers for electrons failed the same check (1.6 eV off, no better than no change), and oxynitrides, the interface's own dipole and the other properties are unchecked.", "properties": {"barrier for holes": {"bar": "missed, with an error in a change of 0.63 eV, where 0.5 was allowed and predicting no change gives 1.03", "least_change_taken_as_resolved": "0.65 eV"}}, "failed": {"barrier for electrons": "an error in a change of 1.63 eV, against a bar of 0.50 and 1.60 for predicting no change"}}, "known_limit": "Against 12 measured cases on GaN and SiC, ten of this method's conduction edges were within about 0.8 eV, as often high as low. MgO's was about 3 eV too low, and that of an oxide of Al and Ti 1.5 eV too high. So a change in the barrier for electrons between insulators was no better than predicting none. Where our DFT code holds a lanthanide's 4f shell in the core, it uses pslibrary's PAW files with an added f projector. That projector was set by agreement with VASP, so a repeat in VASP isn't wholly independent.", "caveats": ["The learned potential treated Sm as Y. DFT has Sm with its 4f shell in the core, so the edges leave out any 4f levels.", "By our own rule, a cell is partly crystallised if its cations' strongest Bragg peak is over half a perfect crystal's. Glassy ones have 0.15 to 0.4 of it, and some lie between.", "The hybrid's gaps of these glasses can miss those of real films by about 2 eV either way. Silica's is 9.9 eV against a measured 8.9 (Afanas'ev and Stesmans, 2000), and MgO's barriers on GaN are 2.3 eV for holes and 0.1 for electrons, against a measured 1.2 and 2.8 (Supardan and colleagues, 2019)."], "quench_ps": 13.8, "partly_crystallised": true, "density_g_cm3": 6.747, "optical_permittivity_zz": 4.004, "gap_ev": {"r2scan": 4.057, "hse06": 5.036, "dielectric_dependent_pbe0": 5.771, "dielectric_dependent_pbe0_with_vibrations": 5.765}, "cations": {"Sm": {"anions_around": 6.176, "median_bond_angstrom": 2.359}, "Zr": {"anions_around": 5.75, "median_bond_angstrom": 2.072}}, "largest_force_left_ev_angstrom": 0.052, "structure_from_learned_potential": {"lattice_angstrom": [[11.372, 0.0, 0.0], [0.0, 11.372, 0.0], [0.0, 0.0, 11.372]], "sites_fractional": [["O", 0.7511, 0.302, 0.307], ["Sm", 0.6912, 0.2161, 0.0201], ["Sm", 0.1686, 0.311, 0.3178], ["Sm", 0.7524, 0.8081, 0.8288], ["O", 0.1511, 0.9448, 0.1817], ["O", 0.2382, 0.1619, 0.4691], ["O", 0.5024, 0.6278, 0.4877], ["Sm", 0.5852, 0.4747, 0.1402], ["O", 0.5648, 0.7866, 0.7807], ["Sm", 0.4113, 0.1257, 0.1054], ["O", 0.512, 0.17, 0.9441], ["Zr", 0.0504, 0.1264, 0.5473], ["Sm", 0.4727, 0.7828, 0.6], ["O", 0.111, 0.943, 0.4179], ["O", 0.5091, 0.2865, 0.6175], ["O", 0.6859, 0.979, 0.9215], ["O", 0.3242, 0.6528, 0.6332], ["Sm", 0.5061, 0.9986, 0.8353], ["O", 0.5216, 0.4059, 0.3822], ["O", 0.3721, 0.9215, 0.4785], ["O", 0.6697, 0.0818, 0.1856], ["Sm", 0.5166, 0.6259, 0.888], ["O", 0.6507, 0.1156, 0.4438], ["Sm", 0.2703, 0.0227, 0.3289], ["O", 0.8619, 0.8001, 0.9936], ["Sm", 0.4801, 0.3245, 0.8267], ["Sm", 0.0196, 0.6858, 0.9444], ["O", 0.3706, 0.1173, 0.7192], ["O", 0.1633, 0.6747, 0.1033], ["Sm", 0.5652, 0.9581, 0.3011], ["O", 0.9982, 0.4155, 0.263], ["O", 0.1483, 0.8394, 0.9081], ["O", 0.1158, 0.1432, 0.9044], ["O", 0.9487, 0.5675, 0.0778], ["Sm", 0.079, 0.1219, 0.0841], ["Sm", 0.2452, 0.7089, 0.7958], ["Zr", 0.583, 0.2521, 0.3297], ["O", 0.1163, 0.9965, 0.6461], ["O", 0.8938, 0.2123, 0.1024], ["Sm", 0.7585, 0.9619, 0.5376], ["O", 0.4045, 0.944, 0.1947], ["O", 0.6099, 0.8546, 0.4612], ["O", 0.4541, 0.4588, 0.9845], ["Sm", 0.7672, 0.9431, 0.0874], ["Sm", 0.897, 0.6651, 0.6142], ["Sm", 0.0838, 0.5967, 0.2611], ["Sm", 0.1082, 0.3312, 0.8448], ["O", 0.208, 0.667, 0.4043], ["O", 0.3509, 0.992, 0.9633], ["Sm", 0.6366, 0.6834, 0.3625], ["O", 0.0999, 0.2632, 0.6508], ["O", 0.7469, 0.3972, 0.0468], ["O", 0.6841, 0.8197, 0.2096], ["O", 0.0196, 0.1867, 0.3731], ["O", 0.9907, 0.5457, 0.4828], ["Sm", 0.5913, 0.4711, 0.568], ["Sm", 0.2754, 0.8379, 0.0685], ["Zr", 0.0021, 0.8975, 0.2854], ["O", 0.7444, 0.6004, 0.5047], ["O", 0.2579, 0.414, 0.4696], ["O", 0.4943, 0.6168, 0.233], ["O", 0.6913, 0.2828, 0.8298], ["O", 0.1146, 0.3447, 0.0466], ["Sm", 0.1993, 0.8466, 0.5557], ["Sm", 0.2177, 0.0109, 0.8106], ["Sm", 0.7639, 0.4687, 0.8647], ["Zr", 0.9422, 0.3854, 0.0807], ["O", 0.543, 0.2811, 0.1556], ["O", 0.3532, 0.6891, 0.9569], ["O", 0.9466, 0.7352, 0.2644], ["O", 0.2478, 0.4729, 0.2269], ["O", 0.7533, 0.3696, 0.5573], ["O", 0.8754, 0.1166, 0.5907], ["O", 0.4496, 0.1253, 0.3358], ["O", 0.5821, 0.4951, 0.7624], ["O", 0.9322, 0.0049, 0.1609], ["Sm", 0.1649, 0.56, 0.5568], ["Sm", 0.8402, 0.4525, 0.4002], ["Sm", 0.3719, 0.549, 0.3597], ["Sm", 0.2925, 0.2834, 0.6113], ["O", 0.1474, 0.5523, 0.8755], ["O", 0.2398, 0.1736, 0.1923], ["O", 0.6709, 0.6155, 0.9908], ["O", 0.8244, 0.8345, 0.658], ["O", 0.8644, 0.9637, 0.3784], ["O", 0.088, 0.7134, 0.656], ["Sm", 0.8493, 0.1422, 0.2934], ["Sm", 0.2638, 0.515, 0.034], ["O", 0.8576, 0.6329, 0.8], ["Sm", 0.466, 0.084, 0.5495], ["O", 0.9326, 0.3866, 0.896], ["Sm", 0.7162, 0.214, 0.6508], ["Sm", 0.7999, 0.6712, 0.1318], ["O", 0.2955, 0.3642, 0.7859], ["O", 0.7355, 0.5492, 0.2606], ["O", 0.3314, 0.8717, 0.7183], ["O", 0.6094, 0.0327, 0.6668]]}, "structure_after_r2scan": {"lattice_angstrom": [[11.551, -0.26, -0.139], [-0.26, 11.938, -0.129], [-0.139, -0.129, 11.468]], "sites_fractional": [["O", 0.747, 0.2987, 0.3155], ["Sm", 0.6979, 0.2189, 0.0268], ["Sm", 0.1594, 0.3249, 0.2912], ["Sm", 0.7495, 0.7926, 0.8351], ["O", 0.1376, 0.9485, 0.1787], ["O", 0.2471, 0.1409, 0.4942], ["O", 0.5073, 0.6267, 0.4886], ["Sm", 0.5794, 0.4612, 0.1502], ["O", 0.5595, 0.7817, 0.7748], ["Sm", 0.415, 0.1221, 0.1075], ["O", 0.5205, 0.1613, 0.9473], ["Zr", 0.0592, 0.1226, 0.542], ["Sm", 0.4712, 0.7813, 0.5962], ["O", 0.0972, 0.9491, 0.4139], ["O", 0.5096, 0.2824, 0.6056], ["O", 0.6866, 0.9626, 0.9176], ["O", 0.3525, 0.6293, 0.6683], ["Sm", 0.5104, 0.9919, 0.8358], ["O", 0.5222, 0.4029, 0.3722], ["O", 0.3726, 0.9219, 0.4651], ["O", 0.6616, 0.0783, 0.1876], ["Sm", 0.5056, 0.6126, 0.868], ["O", 0.6493, 0.1182, 0.4454], ["Sm", 0.261, 0.0334, 0.3253], ["O", 0.8656, 0.8013, 0.002], ["Sm", 0.4816, 0.3052, 0.8248], ["Sm", 0.0215, 0.6869, 0.9482], ["O", 0.378, 0.1266, 0.7335], ["O", 0.1621, 0.6812, 0.1061], ["Sm", 0.5585, 0.9583, 0.3102], ["O", 0.9928, 0.4226, 0.2618], ["O", 0.1489, 0.8447, 0.9083], ["O", 0.1119, 0.1435, 0.9033], ["O", 0.9466, 0.5655, 0.0807], ["Sm", 0.069, 0.1281, 0.0864], ["Sm", 0.2504, 0.7203, 0.7986], ["Zr", 0.5801, 0.2494, 0.3361], ["O", 0.1069, 0.9967, 0.6438], ["O", 0.8892, 0.223, 0.1102], ["Sm", 0.7605, 0.9588, 0.5466], ["O", 0.396, 0.9492, 0.1983], ["O", 0.6107, 0.8515, 0.4645], ["O", 0.4555, 0.4584, 0.9865], ["Sm", 0.7572, 0.9394, 0.0929], ["Sm", 0.9059, 0.6708, 0.6142], ["Sm", 0.0793, 0.6063, 0.2671], ["Sm", 0.1083, 0.3237, 0.8462], ["O", 0.2236, 0.6673, 0.4197], ["O", 0.3526, 0.9896, 0.962], ["Sm", 0.6425, 0.6858, 0.3627], ["O", 0.1019, 0.256, 0.6479], ["O", 0.7455, 0.4055, 0.047], ["O", 0.6737, 0.8138, 0.2071], ["O", 0.0357, 0.1798, 0.3661], ["O", 0.0001, 0.5554, 0.477], ["Sm", 0.5926, 0.4707, 0.5664], ["Sm", 0.2725, 0.8434, 0.0728], ["Zr", 0.9899, 0.9052, 0.279], ["O", 0.7491, 0.5985, 0.5056], ["O", 0.2512, 0.4114, 0.4595], ["O", 0.4972, 0.6098, 0.2319], ["O", 0.6932, 0.2771, 0.8284], ["O", 0.1058, 0.3366, 0.0621], ["Sm", 0.1956, 0.8557, 0.5459], ["Sm", 0.216, 0.0161, 0.8121], ["Sm", 0.7663, 0.4676, 0.8582], ["Zr", 0.9395, 0.3888, 0.0812], ["O", 0.5478, 0.2732, 0.1609], ["O", 0.3585, 0.6937, 0.964], ["O", 0.9462, 0.7444, 0.2604], ["O", 0.2382, 0.4888, 0.2225], ["O", 0.7583, 0.3791, 0.5677], ["O", 0.881, 0.1241, 0.5646], ["O", 0.4472, 0.129, 0.3359], ["O", 0.5832, 0.4761, 0.7606], ["O", 0.9225, 0.0172, 0.1663], ["Sm", 0.1751, 0.5583, 0.5659], ["Sm", 0.8391, 0.4563, 0.4003], ["Sm", 0.3737, 0.5473, 0.3598], ["Sm", 0.2943, 0.2915, 0.6048], ["O", 0.1503, 0.5586, 0.8748], ["O", 0.2413, 0.1769, 0.1879], ["O", 0.6796, 0.6275, 0.9553], ["O", 0.8263, 0.8304, 0.6619], ["O", 0.849, 0.9555, 0.3721], ["O", 0.1043, 0.7168, 0.6507], ["Sm", 0.845, 0.1409, 0.3113], ["Sm", 0.2692, 0.5301, 0.0324], ["O", 0.8726, 0.6302, 0.7981], ["Sm", 0.4557, 0.0849, 0.5551], ["O", 0.9346, 0.3841, 0.9007], ["Sm", 0.7213, 0.2157, 0.6416], ["Sm", 0.7922, 0.6665, 0.1223], ["O", 0.295, 0.3595, 0.789], ["O", 0.7365, 0.549, 0.2616], ["O", 0.3297, 0.8786, 0.7053], ["O", 0.6089, 0.0338, 0.6658]]}, "run_times": ["r²SCAN and HSE06 on the channel's crystal in our DFT code (8 atoms): 8 s on 16 vCPUs (Intel Xeon).", "melt, quench and vibrations of the glass with PET-MAD, 6 runs (97 atoms): 1,424 to 1,512 s each on 4 vCPUs (AMD EPYC).", "r²SCAN relaxation of the glass in our DFT code, 6 runs (97 atoms): 124 to 376 s each on 16 vCPUs (AMD EPYC, Intel Xeon).", "levels of the glass in our DFT code, once with HSE06 and twice with dielectric-dependent PBE0, 6 runs (97 atoms): 243 to 1,049 s each on 16 vCPUs (AMD EPYC, Intel Xeon).", "melt and quench of the insulator on the channel with PET-MAD, 10 runs (269 atoms): 1,135 to 3,112 s each on 16 vCPUs (AMD EPYC).", "r²SCAN relaxation of the stack in our DFT code, 10 runs (365 atoms): 235 to 446 s each on 16 vCPUs (AMD EPYC)."]}